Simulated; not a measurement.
{"formula": "Mg2SiO4", "space_group": "Pnma", "property": "point defect", "of": {"defect": "F on O's site", "site": ["O", "8d", 0.163, 0.5326, 0.2764]}, "method": {"name": "r²SCAN supercell at one k-point, searched from several starting structures in PBEsol, corrected for its size, and set against HSE06's band edges", "program": "VASP 6.6.1, with our DFT code for the band edges and the permittivity, and pydefect 0.10.1 for the correction", "known_error": "Twenty donors' levels were 0.15 eV from measured ones on average, but the seven deeper than 0.1 eV were 0.4 off and the worst 1.4; formation energies were 0.5 eV off for Schottky and Frenkel pairs, nearly all in halides, and a like calculation of neutral oxygen vacancies was 0.8 eV off."}, "notes": ["The remaining notes are on the crystal's structure and ground state.", "The gap in r²SCAN is typically 20 to 30% too narrow, by our tests."], "caution": "Some of these results are doubtful; see the notes after them.", "structure": {"cell": {"a": 10.184, "b": 5.974, "c": 4.752}, "sites": [["Mg", "4a", 0, 0, 0], ["Mg", "4c", 0.2232, 0.25, 0.4913], ["Si", "4c", 0.4062, 0.25, 0.9259], ["O", "4c", 0.0535, 0.25, 0.7221], ["O", "4c", 0.4085, 0.25, 0.2659], ["O", "8d", 0.163, 0.5326, 0.2764]], "relaxed_in": "r²SCAN", "starting_structure": "a measured one from the Crystallography Open Database"}, "values": {"host_band_gap_eV": 6.7, "stable_charges": [1, -1], "transition_levels": [{"charges": "+1/-1", "above_valence_band_eV": 5.36, "below_conduction_band_eV": 1.33}], "formation_energy_with_fermi_level_at_valence_band_top_eV": {"+1": -2.84, "0": 2.75, "-1": 7.88}, "formation_energy_with_fermi_level_in_mid_gap_eV": 0.51, "growth_for_these_energies": {"favours_the_defect": "most", "chemical_potentials_from_elements_at_0_K_eV": {"F": -5.03, "O": -4.57}, "in_equilibrium_with": ["elemental Si", "solid Mg₅Si₂O₈F₂ from the Materials Project"]}, "capture_of_a_carrier": {"charge_before": -1, "captures": "hole", "zero_phonon_line_eV": 5.13, "relaxation_energy_eV": 1.86, "mean_phonon_energy_meV": 67, "huang_rhys_factor": 27.9, "classical_barrier_to_nonradiative_capture_eV": 1.43, "emission_peak_if_radiative_eV": 3.27, "emission_width_at_300_K_eV": 0.9}}, "ground_state": {"method": "r²SCAN", "program": "our DFT code", "energy_above_hull_meV_per_atom": 0, "magnetic_order": "none"}, "notes_on_the_results": {"notes": ["Charges from +1 to −1 were calculated, in a supercell of 112 atoms whose images lie 11.2 Å apart. There, at one mean-value k-point, away from Γ, VASP relaxed eleven defect structures with PBEsol, and then, with r²SCAN, the best at each charge that the defect held. A relaxation stops, often at its first step in the second functional, once it is predicted to gain under 4 meV more in the first or 8 meV in the second, and that gain is counted. One that runs out of steps may have up to 50 meV left. The size correction (after Kumagai and Oba) uses a static permittivity of 6.7 to 7.2 by axis. Of three sites it is on the one that is lowest at a charge of +1, by 0.16 and 0.54 eV in PBEsol. Its other charges were started only there, and on another site its levels may differ.", "Aligned by the mean electrostatic potential, HSE06's valence-band top lies 0.86 eV below r²SCAN's, and its conduction-band bottom 0.19 eV above r²SCAN's, whose gap is 5.65 eV with the supercell's settings. Unless it is said below, a deep level stays put while those edges move, so its depth changes by that edge's shift.", "The level (+1/−1) takes more than one electron at once (negative U), and there the charge 0 lies 0.23 eV higher.", "At a charge of +1, it has 1 Si at 1.72 Å and 2 Mg at 2.23 to 2.35 Å, where O had 1 Si at 1.64 Å and 3 Mg at 2.07 to 2.21 Å (of which 1 Mg is now 2.43 Å away). At a charge of −1, it has 3 Mg at 1.94 to 2.25 Å, where O had 1 Si at 1.64 Å and 3 Mg at 2.07 to 2.21 Å (of which 1 Mg is now 3.00 Å away and 1 Si is now 2.95 Å away), and lies 1.5 Å off the site.", "At a charge of −1 the defect can capture a hole from the valence-band top, which frees 5.13 eV. The atoms then move, by 3.9 amu^½ Å in mass-weighted distance, and give 1.86 eV to phonons, so the emission peaks at 3.27 eV. Of that relaxation, 0.42 eV is the correction for the cell's size, mostly for the ions' polarisation beyond it. The motion and its forces are only those within the cell. By the forces that set off that motion, the phonons' mean energy is 67 meV, and so the Huang–Rhys factor is 28. That makes the band 0.83 eV wide at half its height in the cold, and 0.90 eV at 300 K. The two states' parabolas cross 1.4 eV up, which is the classical barrier to capture without light. Any error in HSE06's gap passes into these energies. This capture is at the level (0/−1), 5.13 eV above the valence-band top and 1.56 eV below the conduction-band bottom. That isn't among the levels above, since the state at a charge of 0 misses being stable by 0.23 eV where it comes nearest. In that state, with one unpaired electron and 45% of the atoms' spin on one Si, it has 2 Mg at 1.97 Å, where O had 1 Si at 1.64 Å and 3 Mg at 2.07 to 2.21 Å (of which 1 Mg is now 2.47 Å away and 1 Si is now 2.52 Å away), and lies 0.8 Å off the site. Stiff modes rule the phonons' mean energy, so the Huang–Rhys factor is a lower bound. The hole is taken from its band's edge, though by this method it first traps itself in this crystal, by 0.74 eV, which would lower the zero-phonon line by as much. In our tests in GaN, this method's emission peaks were 0.15 to 0.9 eV too low.", "F₂ and O₂ are taken as no richer than at 1000 K and 1 bar, and all else is at 0 K. With the Fermi level less than 2.84 eV above the valence-band top its energy is below zero, so it would form until it had pushed the Fermi level back.", "Only the nearest neighbours are listed, so longer bonds may be left out. HSE06 often makes so wide a gap too narrow, by a few tenths of an eV or, in the widest, by over 2 eV, so levels may lie further from one edge or both than is given, and one just inside the true gap may be missed. The edges' error also passes into the formation energies of charged states, and of those with a shallow or localised carrier.", "The remaining notes are on the crystal's structure and ground state.", "Only estimates put some other structures of this formula higher, so one may still be lower. They rest partly on a stored DFT result in ABINIT's r²SCAN, shifted by a fit to the scale of our DFT code's r²SCAN, and partly on structures that a learned potential relaxed, and DFT didn't."]}, "run_times": {"this_property": ["Our DFT code, r²SCAN single point (28 atoms, 36 k-points): 11 s on 4 vCPUs (AMD EPYC).", "Our DFT code, HSE06 single point (28 atoms, 16 k-points): 35 s on 16 vCPUs (AMD EPYC).", "Our DFT code, r²SCAN single point with band energies (28 atoms, 90 k-points, bands at 4 k-points): 19 s on 4 vCPUs (AMD EPYC).", "Our DFT code, r²SCAN DFPT Γ-point phonons, permittivity and Born charges with their ground state (28 atoms, 36 k-points, further k-points of its own for the field's response): 73 s on 16 vCPUs (Intel Xeon).", "pydefect, finite-size charge corrections, 11 runs: 2 to 3 s each on 4 vCPUs (AMD EPYC), summing to 26 s.", "Its runs, timed or not, include those on the perfect crystal, and any on an element, but not those behind its hull of competing phases."]}}